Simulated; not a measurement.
{"formula": "SrCa2Al4", "space_group": "Immm", "property": "optical response and colour of a metal", "method": {"name": "r²SCAN", "program": "dft", "known_error": "In our tests on 21 metals, its reflectance near 633 nm missed the measured one by 4 percentage points in the median, but by 19 to 28 in copper, TiN and AuAl₂, and in an earlier test by 38 in VN."}, "notes": ["The spectrum is that of independent particles, without local fields or spin–orbit coupling. The free electrons' damping isn't calculated, but taken as 0.1 eV. The transitions between bands are smeared by 0.1 eV, and their lifetimes, which would smooth peaks and dips, are left out.", "A reflectance is a flat surface's at normal incidence, and the colour is that of its mirror reflection in daylight. They and ε are means over polarisations. The film is free-standing and has that mean ε, and the sunlight is AM1.5G. The sphere is far smaller than the wavelength, and a value for a range is a mean over photon energy.", "The lowest plasmon is taken as the first energy at which ε₁ rises through zero with an ε₂ under 2, or under 5 if that zero is sharp. The strongest peak of energy loss can lie far higher. Over 8 eV ε₁ often grazes zero, so the plasmon can be many eV wide, and another zero could have counted. Its energy hasn't been tested against measurement."], "structure": {"cell": {"a": 4.18, "b": 4.567, "c": 19.992}, "sites": [["Sr", "2a", 0, 0, 0], ["Ca", "4j", 0.5, 0, 0.3089], ["Al", "4i", 0, 0, 0.4321], ["Al", "4j", 0.5, 0, 0.1396]], "relaxed_in": "r²SCAN", "starting_structure": "a calculated one from the Alexandria database"}, "values": {"unscreened_plasma_energy_of_free_electrons_eV": 4.29, "least_unscreened_plasma_energy_over_polarisations_eV": 2.54, "polarisation_of_plasmon_and_onset": "along a", "lowest_plasmon_eV": 11.87, "interband_onset_eV": null, "reflectance_percent": {"450 nm": 49, "550 nm": 57, "633 nm": 64, "650 nm": 63}, "permittivity_at_633_nm": {"ε1": -9.1, "ε2": 19}, "interband_ε2": {"0.5 eV": 20, "0.75 eV": 14, "1 eV": 16, "1.25 eV": 18, "1.5 eV": 21, "2 eV": 17, "3 eV": 9.4, "5 eV": 4.4}, "plasmonic_quality_−ε1/ε2_at_633_nm": 0.47, "colour_CIELAB": {"L*": 81, "a*": 3, "b*": 9, "C*": 10}, "sunlight_absorbed_by_an_opaque_piece_percent": 41, "daylight_through_a_10_nm_film_percent": 33, "width_of_hyperbolic_range_eV": 0.19, "absorption_of_a_small_sphere_in_water_um2_per_um3": {"400 to 700 nm": 26, "700 to 1350 nm": 5.1}, "mean_interband_ε2_from_800_to_2500_nm": 17}, "ground_state": {"method": "r²SCAN", "program": "dft", "energy_above_hull_meV_per_atom": 63, "magnetic_order": "none"}, "notes_on_the_results": {"notes": ["The free electrons' plasma energy is 4.29 eV (6.2 along a, 3.3 along b and 2.5 along c). The plasmon is given for light polarised along a, where the crystal conducts best. That polarisation's ε₁ first rises through zero at 4.10 eV, but with an ε₂ of 4.1 that is too damped to count as a plasmon. With such a loss a zero counts only if its width is under a fifth of its energy, and this one's width is more than that energy. The lowest zero that is sharp, or has little loss, is the plasmon at 11.87 eV.", "Up to 8 eV, the mean ε₂ of the transitions between bands has a local peak of 25 at 1.7 eV. For light polarised along a, the ε₂ of the transitions between bands is already over 1 at 0.3 eV, the lowest energy that is looked at, so no onset is given. A clear window, in which it stays under 1 just above the plasmon, is looked for only where the plasmon lies under 5 eV.", "At 633 nm, depending on the polarisation, it reflects 60% along a, 67% along b and 64% along c, a contrast of 7 points.", "The absorption of a small sphere of it in water has no strong, clear peak between 0.5 and 5 eV, but rises to 112 μm² per μm³ by 5 eV. The sphere's plasmon needs ε₁ near −3.5 and a small ε₂.", "From 0.80 eV to 0.99 eV the crystal is hyperbolic: ε₁ is negative for one polarisation and positive for another, and in both larger in size than ε₂. The loss matters least at 0.88 eV, where ε is −42 + 18i along a, 18 + 13i along b and 9.2 + 19i along c. Its lower end is set by the positive ε₁, and just beyond it ε is 10 + 11i along b. Its upper end is set by the positive ε₁, and just beyond it ε is 21 + 21i along b."]}, "run_times": {"this_property": ["r²SCAN single point with independent-particle optics (7 atoms, 392 k-points, 196-point k-mesh for the optics, 91 bands, k·p interpolation between the k-points): 65 s on 4 vCPUs (AMD EPYC)."]}}